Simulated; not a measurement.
{"formula": "CoF2", "space_group": "Fm-3m", "property": "band gap and magnetic moments under pressure", "method": {"name": "r²SCAN+U (U = 2.3 eV on Co), from cells of slightly less and more volume with the shape and atoms relaxed, at 0 K", "program": "dft", "known_error": "In our tests of r²SCAN on nine mostly stiff crystals without moments, the gap's dE/d ln V was on average 1.0 eV from the measured one and its dE/dP 7 meV per GPa, though a soft crystal's error per GPa can be many times that, and those tests say nothing of a magnet's slopes."}, "notes": ["The remaining notes are on the crystal's structure and ground state.", "In our tests on five chlorides and bromides, the gap in r²SCAN with a U was up to 1.5 eV too narrow. We have tested no fluoride, whose gap may be several eV too narrow.", "r²SCAN+U can choose the wrong magnetic order, or give one to a crystal that really has none."], "caution": "Some of these results are doubtful; see the notes after them.", "values": {"gap_slope_with_pressure_meV_per_GPa": 21.0, "gap_slope_with_log_volume_eV": -2.91, "least_direct_gap_slope_with_log_volume_eV": -0.26, "log_moment_slope_with_log_volume": 0.04, "hydrostatic_bulk_modulus_GPa": 139}, "measured": ["Measured on CoF2 (rutile, P42/mnm): bulk modulus 110.41 GPa (298 K, adiabatic, Hill average from single-crystal elastic constants, ultrasonic pulse).", "Measured on CoF2 (P42/mnm): bulk modulus 104 GPa (at room temperature, by x-ray diffraction under pressure)."], "structure": {"cell": {"a": 4.982}, "sites": [["Co", "4a", 0, 0, 0], ["F", "8c", 0.25, 0.25, 0.25]], "relaxed_in": "r²SCAN+U (U = 2.3 eV on Co)", "starting_structure": "a calculated one from the Materials Cloud three-dimensional crystals database, as copied in the data set Massive Atomic Diversity"}, "ground_state": {"method": "r²SCAN+U", "program": "dft", "energy_above_hull_meV_per_atom": 36, "band_gap_eV": 4.7, "magnetic_order": "antiferromagnetic"}, "notes_on_the_results": {"notes": ["With 2% less and more volume (steps of 0.02 in ln V), and the shape and atoms relaxed, in the same magnetic order, the pressure changes by +2.90 and −2.65 GPa, which is a bulk modulus of 139 GPa.", "The r²SCAN+U gap changes by +58 meV when squeezed and by −58 meV when stretched, so dE/d ln V is −2.91 eV and dE/dP is 21.0 meV per GPa.", "The least direct gap changes by +3 meV when squeezed and by −8 meV when stretched, so its dE/d ln V is −0.26 eV and its dE/dP is 1.9 meV per GPa. The two sides differ, so that slope is rough.", "The integral of the spin density's size, which is 0.98 μB per atom, changes by −0.09% when squeezed and by +0.08% when stretched, so d ln m/d ln V is 0.04.", "A slope of under 1 eV in the volume is within the method's error, so even its sign is unsure.", "The remaining notes are on the crystal's structure and ground state.", "The crystal lies 36 meV per atom above another structure of this formula, a measured one (COD 2103614) in space group P4_2/mnm."]}, "run_times": {"this_property": ["r²SCAN+U relaxation in a fixed cell, 5 runs (12 atoms, 400 k-points, spin-polarised, 1 step): 8 to 10 s each on 16 vCPUs (AMD EPYC), summing to 45 s.", "r²SCAN+U single point with band energies (12 atoms, 400 k-points, bands at 42 k-points, spin-polarised): 8 s on 16 vCPUs (AMD EPYC).", "r²SCAN+U single point with band energies, 2 runs (12 atoms, 400 k-points, bands at 22 k-points, spin-polarised): 17 to 18 s each on 4 vCPUs (AMD EPYC).", "Together these used 16 vCPU-minutes."]}}